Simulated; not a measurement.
{"formula": "Ni15ZnSn4", "space_group": "P4/mmm", "property": "magnetic ground state among collinear orders", "method": {"name": "r²SCAN", "program": "dft", "known_error": "On metals of V to Ni other than oxides and halides in our tests, it told rightly whether a magnet has a net moment or is an antiferromagnet in 82 of 96, made strong magnets' net moments 14% too large on average, and gave moments to 13 of 22 that have no magnetic order. Its competing phases and elements may have used any of our builds. Put on one zero, their energies agreed within 0.13 meV per atom in nine of ten, but about one magnetic run in fifty ended in another state."}, "notes": ["The moments are spins alone, and a site's is that within a sphere whose radius is about 0.4 of its atom's shortest bond.", "A label such as Ni1 counts that element's sites, in the structure's order.", "The values with spin–orbit coupling rest on a further run, with no atom moved and the spins started along c. All the others leave it out.", "Moments that are too large can reverse the polarisation's sign, as they do in iron.", "In our tests r²SCAN made most magnetic metals' net moments too large, a few by over half. A weak moment can be several times too large, and even a large one may not be real."], "caution": "Some of these results are doubtful; see the notes after them.", "structure": {"cell": {"a": 3.674, "c": 18.152}, "sites": [["Ni", "1a", 0, 0, 0], ["Ni", "2e", 0, 0.5, 0.5], ["Ni", "2g", 0, 0, 0.1953], ["Ni", "2g", 0, 0, 0.3982], ["Ni", "4i", 0, 0.5, 0.0914], ["Ni", "4i", 0, 0.5, 0.2958], ["Zn", "1c", 0.5, 0.5, 0], ["Sn", "2h", 0.5, 0.5, 0.1928], ["Sn", "2h", 0.5, 0.5, 0.3978]], "relaxed_in": "r²SCAN", "starting_structure": "a calculated one from the Alexandria database"}, "values": {"magnetic_order": "ferromagnetic", "kind_of_order_is_decided_in_this_method": false, "net_moment_μB_per_formula_unit": 2.4, "magnetisation_T": 0.11, "site_moments_μB": {"Ni1": 0.61, "Ni2": 0.06, "Ni3": 0.12, "Ni4": 0.05, "Ni5": 0.36, "Ni6": 0.08}, "spin_polarisation_at_fermi_level_percent": -62, "with_spin_orbit": {"sizes_of_spin_moments_μB": {"Ni": {"from": 0.06, "to": 0.61}}, "net_spin_moment_μB_per_formula_unit": 2.41}, "without_it_on_the_same_k_points": {"sizes_of_spin_moments_μB": {"Ni": {"from": 0.06, "to": 0.61}}, "net_spin_moment_μB_per_formula_unit": 2.43}, "list_of_orders": [{"order": "parallel spins", "energy_meV_per_magnetic_atom": 0}, {"order": "spins opposed in none of the Ni1–Ni1 pairs at 3.67 Å and all of the Ni5–Ni5 pairs at 14.83 Å", "energy_meV_per_magnetic_atom": 0.7}, {"order": "spins opposed in half of the Ni1–Ni1 pairs at 3.67 Å and none of the Ni5–Ni5 pairs at 14.83 Å (0.3 μB on only 3/5 of the Ni)", "energy_meV_per_magnetic_atom": 31}]}, "ground_state": {"method": "r²SCAN", "program": "dft", "energy_above_hull_meV_per_atom": 14}, "notes_on_the_results": {"notes": ["By their coarse meshes of k-points, the list's energies can be several meV off.", "The polarisation is averaged over about 0.1 eV, and is negative since it favours the minority spin.", "The magnetic order is undecided, since the lowest states are too close to rank with confidence. One of them has opposed spins and no net moment, and the values are for another.", "This is the lowest state found from 16 collinear starts. The list's distances and energies, per magnetic atom, are from rougher runs with fewer k-points, on the structure relaxed from parallel spins. With the full k-points, and relaxed only where that promised a gain, the best other state lies 0.9 meV per magnetic atom higher. The list leaves out the state without moments, which lies at +33. The atoms that count as magnetic here are 1/3 of the Ni."]}}